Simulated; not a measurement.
{"formula": "SrAgSeF", "space_group": "P4/nmm", "property": "effective masses", "method": {"name": "r²SCAN without spin–orbit coupling or phonons, as the bare bands' conductivity masses, averaged over each edge's carriers at 300 K", "program": "The DFT code and BoltzTraP2 26.3.1", "known_error": "In our tests against HSE06 with spin–orbit coupling, r²SCAN's mean masses were 8% off for the electrons of 12 semiconductors and 13% off for the holes of nine, which were mostly too light."}, "notes": ["A carrier's mass is the harmonic mean over directions.", "The distance to the next band is the least at one k-point, among the states within 0.1 eV of the edge.", "Spin–orbit coupling splits a degenerate valence top, and can make the holes' density-of-states mass lighter.", "Values are capped at 50 mₑ. A heavier mass is only rough, and the interpolation's noise can make it far too light.", "The remaining notes are on the crystal's structure and ground state.", "r²SCAN puts Cu's and Ag's filled d levels too high, so such a compound's gap is typically 0.6 to 1.1 eV too narrow, and can close."], "values": {"electron_mass_mₑ": 0.32, "electron_masses_by_direction_mₑ": {"in the ab plane": 0.29, "along c": 0.42}, "electron_density_of_states_mass_mₑ": 0.31, "effective_density_of_conduction_states_at_300_K_per_cm3": 4.4e+18, "conduction_bottom_at": "Γ", "distance_to_the_next_conduction_band_eV": 2.03, "hole_mass_mₑ": 0.95, "hole_masses_by_direction_mₑ": {"in the ab plane": 0.64, "along c": "over 50"}, "hole_density_of_states_mass_mₑ": 3.5, "effective_density_of_valence_states_at_300_K_per_cm3": 1.7e+20, "valence_top_at": "Γ", "distance_to_the_next_valence_band_eV": 0.0}, "structure": {"origin_choice": 2, "cell": {"a": 4.159, "c": 9.329}, "sites": [["Ag", "2a", 0.75, 0.25, 0], ["Sr", "2c", 0.25, 0.25, 0.3523], ["Se", "2c", 0.25, 0.25, 0.8025], ["F", "2b", 0.75, 0.25, 0.5]], "relaxed_in": "r²SCAN", "starting_structure": "a calculated one, made by putting other elements into a structure from the Materials Project or the Crystallography Open Database and relaxing it with the learned potential PET-OMat"}, "ground_state": {"method": "r²SCAN", "program": "dft", "energy_above_hull_meV_per_atom": 0, "magnetic_order": "none"}, "notes_on_the_results": {"notes": ["Holes, whose edge lies at Γ: 0.64 mₑ in the ab plane and 56 along c, with a harmonic mean of 0.95. Their density-of-states mass, with all bands and valleys, is 3.54 mₑ. Two bands meet at the edge."]}, "run_times": {"this_property": ["r²SCAN single point with band energies, 3 runs (8 atoms, 64 k-points): from 5 s (bands at 1 k-point) to 11 s (bands at 40 k-points) on 4 vCPUs (AMD EPYC), summing to 26 s.", "r²SCAN single point with band energies, 4 runs (8 atoms, 64 k-points): from 6 s (bands at 250 k-points) to 9 s (bands at 320 k-points) on 16 vCPUs (AMD EPYC), summing to 30 s.", "BoltzTraP2, band interpolation and Boltzmann transport (8 atoms, 3 bands, 623 irreducible k-points): 15 s on 4 vCPUs (AMD EPYC).", "Together these used 11 vCPU-minutes."]}}